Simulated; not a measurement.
{"formula": "CaS", "space_group": "Fm-3m", "property": "the optical frequencies, with the atoms that move in each", "method": {"name": "lattice dynamics at Γ, starting from the crystal as relaxed in r²SCAN0", "program": "our DFT code", "run_in": "r²SCAN0", "as_run": ["Our DFT code calculated the vibrations at Γ by perturbation theory in r²SCAN0, for the relaxed crystal."], "in_general": "The harmonic frequencies at the zone centre of the primitive cell are calculated in the ground state's own method and magnetic order, for a metal or an insulator. They leave out the longitudinal shift, anharmonicity and the rest of the zone, so they can't show that a crystal is stable. Against 15 or more crystals' measurements, r²SCAN's and HSE06's highest frequency was typically 2 or 3% off, more if soft. Our DFT code gives the force constants, or VASP the forces on displaced atoms, from which our own scripts take them. The scripts impose the crystal's symmetry and the acoustic sum rule, and find the modes."}, "notes": ["Our DFT code calculated the vibrations at Γ by perturbation theory in r²SCAN0, for the relaxed crystal."], "values": {"lowest_optical_vibration_at_Γ_in_cm⁻¹": 232, "highest_vibration_at_Γ_without_the_longitudinal_shift_in_cm⁻¹": 232}, "structure": {"cell": {"a": 5.696}, "sites": [["Ca", "4a", 0, 0, 0], ["S", "4b", 0.5, 0.5, 0.5]], "relaxed_in": "r²SCAN0", "starting_structure": "a measured one from the Crystallography Open Database"}, "notes_on_the_results": {"notes": ["Optical vibrations at Γ in cm⁻¹: 232 (×3). Its kinetic energy is 56% S and 44% Ca. In a polar crystal these are the transverse frequencies.", "Each element's frequency in cm⁻¹, if one of its atoms moved in every primitive cell, all in step, with the other atoms held, as a root mean square over sites and directions: Ca 155 and S 173. The root mean square of all the frequencies at Γ, with the three acoustic ones as zero, is 164 cm⁻¹."]}, "run_times": {"this_calculation": ["Our DFT code, r²SCAN0 DFPT Γ-point phonons with their ground state (2 atoms, 6×6×6 k-mesh): 32 s on 16 vCPUs (AMD EPYC)."]}}